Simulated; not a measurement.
{"formula": "TlLuTe2", "space_group": "R-3m", "property": "band gap under pressure", "method": {"name": "r²SCAN+rVV10, from cells of slightly less and more volume with the shape and atoms relaxed, at 0 K", "program": "dft", "known_error": "In our tests of r²SCAN on nine mostly stiff crystals without moments, the gap's dE/d ln V was on average 1.0 eV from the measured one and its dE/dP 7 meV per GPa, though a soft crystal's error per GPa can be many times that."}, "notes": ["The slopes leave out spin–orbit coupling, which can change them.", "The remaining notes are on the crystal's structure and ground state.", "Without spin–orbit coupling, a narrow gap in r²SCAN+rVV10 of a compound of Sb, Te, Hg or Tl can be too wide as well as too narrow.", "With spin–orbit coupling a gap in r²SCAN+rVV10 is usually too narrow, so it needn't be nearer the real one than the gap without."], "structure": {"cell": {"a": 4.336, "c": 24.289}, "sites": [["Tl", "3a", 0, 0, 0], ["Lu", "3b", 0, 0, 0.5], ["Te", "6c", 0, 0, 0.2369]], "relaxed_in": "r²SCAN+rVV10", "starting_structure": "a calculated one from the Materials Project"}, "values": {"gap_slope_with_pressure_meV_per_GPa": -136, "gap_slope_with_log_volume_eV": 5.1, "least_direct_gap_slope_with_log_volume_eV": 4.02, "hydrostatic_bulk_modulus_GPa": 37.6}, "ground_state": {"method": "r²SCAN+rVV10", "program": "dft", "energy_above_hull_meV_per_atom": 0, "band_gap_eV": 0.73, "band_gap_with_spin_orbit_eV": 0.59, "magnetic_order": "none"}, "notes_on_the_results": {"notes": ["With 2% less and more volume (steps of 0.02 in ln V), and the shape and atoms relaxed, the pressure changes by +0.79 and −0.72 GPa, which is a bulk modulus of 37.6 GPa. Each 1% of volume changes a by 0.34% and c by 0.32%.", "The r²SCAN+rVV10 gap changes by −106 meV when squeezed and by +98 meV when stretched, so dE/d ln V is 5.10 eV and dE/dP is −135.7 meV per GPa.", "The least direct gap changes by −83 meV when squeezed and by +78 meV when stretched, so its dE/d ln V is 4.02 eV and its dE/dP is −107.0 meV per GPa."]}, "run_times": {"this_property": ["r²SCAN+rVV10 relaxation in a fixed cell, 5 runs (4 atoms, 338 k-points): from 11 s (1 step) to 16 s (3 steps) on 4 vCPUs (AMD EPYC), summing to 67 s.", "r²SCAN+rVV10 single point with band energies, 3 runs (4 atoms, 196 k-points, bands at 41 k-points): 9 to 10 s each on 4 vCPUs (AMD EPYC), summing to 29 s.", "Together these used 6.4 vCPU-minutes."]}}